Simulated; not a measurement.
{"formula": "SrFe4P12", "space_group": "Im-3", "property": "magnetic ground state among collinear orders", "method": {"name": "r²SCAN", "program": "dft", "known_error": "On metals of V to Ni other than oxides and halides in our tests, it told rightly whether a magnet has a net moment or is an antiferromagnet in 82 of 96, made strong magnets' net moments 14% too large on average, and gave moments to 13 of 22 that have no magnetic order. Its competing phases and elements may have used any of our builds. Put on one zero, their energies agreed within 0.13 meV per atom in nine of ten, but about one magnetic run in fifty ended in another state."}, "notes": ["The moments are spins alone, and a site's is that within a sphere whose radius is about 0.4 of its atom's shortest bond.", "Moments that are too large can reverse the polarisation's sign, as they do in iron.", "r²SCAN puts the magnetic metals Cr, Fe and Co too low in energy beside many of their compounds, so one that has been made can seem unstable, most of all where that element is among its competing phases.", "In our tests r²SCAN made most magnetic metals' net moments too large, a few by over half. A weak moment can be several times too large, and even a large one may not be real."], "caution": "Some of these results are doubtful; see the notes after them.", "structure": {"cell": {"a": 7.821}, "sites": [["Sr", "2a", 0, 0, 0], ["Fe", "8c", 0.25, 0.25, 0.25], ["P", "24g", 0, 0.1498, 0.3544]], "relaxed_in": "r²SCAN", "starting_structure": "a guess, made by putting other elements into another crystal's structure, and relaxing or resizing it with learned potentials"}, "values": {"magnetic_order": "ferromagnetic", "kind_of_order_is_decided_in_this_method": true, "net_moment_μB_per_formula_unit": 1.61, "magnetisation_T": 0.078, "site_moments_μB": {"Sr": -0.03, "Fe": 0.41}, "spin_polarisation_at_fermi_level_percent": -79, "list_of_orders": [{"order": "parallel spins", "energy_meV_per_magnetic_atom": 0}, {"order": "spins opposed in all of the Fe–Fe pairs at 3.91 Å", "energy_meV_per_magnetic_atom": 5.0}, {"order": "spins opposed in 1/3 of the Fe–Fe pairs at 3.91 Å (0.3 μB on Fe)", "energy_meV_per_magnetic_atom": 9.7}, {"order": "spins opposed in 2/3 of the Fe–Fe pairs at 3.91 Å (0.3 μB on Fe)", "energy_meV_per_magnetic_atom": 10.5}]}, "ground_state": {"method": "r²SCAN", "program": "dft", "energy_above_hull_meV_per_atom": 38}, "notes_on_the_results": {"notes": ["By their coarse meshes of k-points, the list's energies can be several meV off.", "The polarisation is averaged over about 0.1 eV, and is negative since it favours the minority spin.", "DFT often gives a metal weak moments that the real one lacks, so this one's may not be real.", "This is the lowest state found from ten collinear starts. The list's distances and energies, per Fe, are from rougher runs with fewer k-points, on the structure relaxed from parallel spins. With the two compared states relaxed and with the full k-points, the best other state lies 4.2 meV per Fe higher. The list leaves out the state without moments, which lies at +11.4."]}}